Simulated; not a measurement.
{"formula": "Ba2Ag15Ga2", "space_group": "R-3m", "property": "Bader charges", "method": {"name": "r²SCAN, with Bader's analysis of the density", "program": "our DFT code", "known_error": "In our tests on over 100 crystals, our DFT code's and VASP's mean charges of an element differed by 0.01 e in the median, and by about 0.3 e at most, in perchlorates, where our DFT code's match a calculation with all the electrons."}, "notes": ["Sites are numbered by element in the order of the structure's list, and are given only where an element's atoms differ by 0.05 e or more.", "A Bader charge is not an oxidation state: in a salt it's usually smaller, and in an alloy it also counts how the atoms share the space.", "Our own script averages the atoms' charges, and gives any maximum of the density on a bond between two like atoms of a non-metal or metalloid to those atoms.", "Electrons between the atoms, as in an electride, count as an atom's unless the density has a maximum there."], "structure": {"cell": {"a": 9.794, "c": 14.165}, "sites": [["Ba", "6c", 0, 0, 0.3414], ["Ag", "9d", 0.5, 0, 0.5], ["Ag", "18f", 0.3007, 0, 0], ["Ag", "18h", 0.1642, 0.8358, 0.1778], ["Ga", "6c", 0, 0, 0.09]], "relaxed_in": "r²SCAN", "starting_structure": "a calculated one from the Alexandria database"}, "values": {"mean_charges_e": {"Ba": 1.31, "Ag": -0.18, "Ga": 0.02}, "charges_of_unlike_sites_e": {"Ag1": -0.14, "Ag2": -0.17, "Ag3": -0.2}, "mean_basin_volumes_Å3": {"Ba": 26.2, "Ag": 20.1, "Ga": 19.3}}, "ground_state": {"method": "r²SCAN", "program": "our DFT code", "energy_above_hull_meV_per_atom": 57, "magnetic_order": "none"}, "run_times": {"this_property": ["Our DFT code, r²SCAN single point with Bader charges (19 atoms, 256 k-points): 33 s on 16 vCPUs (Intel Xeon)."]}}